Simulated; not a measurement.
{"material": "P6₃/mmc Ti₃Al(0001) on I4₁/amd Mo₂N(001)", "family": "joints between two conductors", "design": {"substrate": "Mo2N", "film": "Ti3Al", "fit": 1}, "method": "One abrupt interface between two stoichiometric slabs in vacuum, at 0 K, with the film strained to the substrate. Indices are on the axes of each space group's standard setting. Each crystal was relaxed beforehand in r²SCAN+rVV10 in VASP. The learned potential PET-MAD ranked its faces and endings, and with D3 chose the arrangement, and but for magnetic metals and some other magnets set the film's thinning and inner displacements and each slab's far face, which DFT holds as they are. r²SCAN+rVV10 in our DFT code (PAW, 480 eV, dipole correction) relaxed up to 6 Å on each side of the interface, and the same atoms of each slab alone, for up to three pairs of endings. The values are those of the pair with the highest work of separation less the cost of its two cuts, which is the potential's less what the bare slabs gain in DFT.", "check_against_measurements": {"summary": "The works were compared with published values for 30 pairs. The 6 pairs of solid elements, whose values rest on estimated surface energies, were 0.27 J/m² off (root mean square), but the 24 of a metal on a carbide, nitride or boride, mostly measured as liquid drops and then raised by 28% (the median by which the solid metals' calculated surface energies exceed their liquids' measured surface tensions), were 1.3 J/m² too high on average, and their differences hardly beat predicting none (1.15 against 1.26 J/m²). The work functions of 41 faces, nearly all of elements, were 0.31 eV off, and 0.11 eV too low on average. Works between other compounds, and the distance, are unchecked. About a fifth of the library was added after this comparison: most of its magnets, ordered alloys and semimetals, every crystal of over 24 atoms, and those with Pr, Nd or a noble gas.", "properties": {"work of separation": {"bar": "missed, with an error in a change of 1.18 J/m², against a bar of 0.45 and 1.44 for predicting no change", "least_change_taken_as_resolved": "1.45 J/m²"}, "contact potential": {"bar": "missed, with an error in a change of 0.41 eV, against a bar of 0.30 and 0.82 for predicting no change", "least_change_taken_as_resolved": "0.45 eV"}}}, "warnings": ["Nothing tests how far the two crystals would react in time, or whether this interface could be grown. Other faces, endings or oxygen contents can give very different values."], "substrate": {"formula": "Mo2N", "space_group": "I4_1/amd", "lattice_lengths_A": [4.255, 4.255, 7.913], "face": "(001)", "cells_in_the_ending": 1, "outer_planes_before_relaxing": "Mo₂N, Mo₂N at 2.1 Å", "on_the_relaxed_bare_face": "each element's outermost atom lies at a depth of 0.0 Å for N and 0.3 Å for Mo", "bare_work_function_eV": 3.78}, "film": {"formula": "Ti3Al", "space_group": "P6_3/mmc", "lattice_lengths_A": [5.74, 5.74, 4.624], "face": "(0001)", "cells_in_the_ending": 1, "outer_planes_before_relaxing": "Ti₃Al, Ti₃Al at 2.3 Å", "on_the_relaxed_bare_face": "each element's outermost atom lies at a depth of 0.0 Å for Al and 0.1 Å for Ti", "note": "The lattice lengths are the unstrained crystal's, and the bare levels the strained film's.", "bare_work_function_eV": 4.23}, "fit": "3 cells of Ti₃Al(0001) on 5 of Mo₂N(001), with [11-20] along [110], in 90.5 Å² and 150 atoms; the film is strained by +4.8% and +0.9% in the plane and −1.6% along its normal", "values": {"work_of_separation_J_per_m2": 4.08, "shortest_distance_across_A": 2.06, "contact_potential_eV": 0.45}, "standard_errors": {}, "definitions": {"work_of_separation_J_per_m2": "The energy to part the interface into two relaxed slabs, with the film still strained.", "shortest_distance_across_A": "The shortest distance between an atom of the substrate and one of the film.", "contact_potential_eV": "The film's work function less the substrate's, on the bare faces that join."}, "search": ["the learned potential PET-MAD, with D3's dispersion, relaxed 32 placings, and has a work of separation of 4.33 J/m² for this one", "Mo₂N ends, before relaxing and in one cell of its face, in Mo₂N, Mo₂N at 2.1 Å", "Ti₃Al ends, before relaxing and in one cell of its face, in Ti₃Al, Ti₃Al at 2.3 Å"], "other_endings": [], "bonding": "shortest distance across 2.06 Å (Ti–N, the film's atom first); contacts within 1.17 times their covalent radii and 0.7 Å of both atoms' shortest: Ti–N 5.5 per nm² at 2.06–2.23 Å, Ti–Mo 16.6 per nm² at 2.48–3.22 Å, Al–Mo 5.5 per nm² at 2.61–2.95 Å", "structure": {"cell_A": [[4.255, 4.255, 0.0], [-12.766, 8.51, 0.0], [0.0, 0.0, 34.56]], "symbols": "Mo N Mo Mo N Mo Mo N Mo Mo N Mo Mo N Mo Mo N Mo Mo N Mo Mo N Mo Mo N Mo Mo N Mo Mo N Mo Mo N Mo Mo N Mo Mo N Mo Mo N Mo Mo N Mo Mo N Mo Mo N Mo Mo N Mo Mo N Mo Mo N Mo Mo N Mo Mo N Mo Mo N Mo Mo N Mo Mo N Mo Mo N Mo Mo N Mo Mo N Mo Mo N Mo Ti Ti Ti Al Ti Ti Ti Al Ti Ti Ti Al Ti Ti Ti Al Ti Ti Ti Al Ti Ti Ti Al Ti Ti Ti Al Ti Ti Ti Al Ti Ti Ti Al Ti Ti Ti Al Ti Ti Ti Al Ti Ti Ti Al Ti Ti Ti Al Ti Ti Ti Al Ti Ti Ti Al", "substrate_atoms": 90, "positions_from_the_learned_potential_A": [[-6.41, 10.77, 6.86], [-8.54, 10.56, 6.56], [-8.52, 8.48, 6.91], [-6.41, 8.52, 8.62], [-6.42, 10.62, 8.86], [-8.54, 6.33, 8.73], [-8.54, 8.53, 10.66], [-6.43, 8.51, 10.74], [-6.37, 10.64, 10.93], [-8.53, 10.64, 12.49], [-8.44, 8.51, 12.74], [-10.58, 8.52, 12.82], [-6.34, 10.65, 14.7], [-8.45, 10.63, 14.52], [-8.47, 8.52, 14.84], [-6.42, 8.48, 16.6], [-6.41, 10.64, 16.85], [-8.64, 6.4, 16.62], [-2.15, 6.51, 6.86], [-4.28, 6.31, 6.56], [-4.27, 4.22, 6.91], [-2.15, 4.26, 8.62], [-2.17, 6.36, 8.86], [-0.03, 6.33, 8.73], [-4.29, 4.28, 10.66], [-2.18, 4.26, 10.74], [-2.11, 6.39, 10.93], [-4.3, 6.38, 12.55], [-4.19, 4.26, 12.77], [-6.32, 4.27, 12.83], [-2.09, 6.4, 14.89], [-4.18, 6.37, 14.62], [-4.21, 4.25, 14.92], [-2.13, 4.15, 16.57], [-2.08, 6.37, 17.08], [0.06, 6.19, 16.76], [-6.41, 6.51, 6.86], [-8.54, 6.31, 6.56], [-4.27, 8.48, 6.91], [-2.15, 8.52, 8.62], [-6.42, 6.36, 8.86], [-4.28, 6.33, 8.73], [-4.29, 8.53, 10.66], [-2.18, 8.51, 10.74], [-6.37, 6.39, 10.93], [-8.49, 6.38, 12.52], [-4.18, 8.5, 12.75], [-6.32, 8.47, 12.83], [-6.33, 6.38, 14.63], [-8.45, 6.38, 14.55], [-4.21, 8.51, 14.87], [-6.33, 4.38, 16.64], [-6.43, 6.41, 16.73], [-4.15, 6.47, 16.72], [2.1, 2.26, 6.86], [-0.03, 2.05, 6.56], [-8.52, 12.73, 6.91], [-10.66, 8.52, 8.62], [2.09, 2.11, 8.86], [-8.54, 10.59, 8.73], [4.22, 4.28, 10.66], [-10.69, 8.51, 10.74], [-10.62, 10.64, 10.93], [-0.03, 2.13, 12.52], [-12.7, 8.51, 12.73], [2.17, 4.28, 12.83], [-10.58, 10.62, 14.66], [0.03, 2.13, 14.56], [-12.7, 8.52, 14.83], [-10.63, 8.49, 16.57], [-10.55, 10.61, 16.72], [-8.46, 10.68, 16.63], [-2.15, 2.26, 6.86], [-0.03, 6.31, 6.56], [-0.01, 4.22, 6.91], [2.1, 4.26, 8.62], [-2.17, 2.11, 8.86], [-0.03, 2.08, 8.73], [-0.03, 4.28, 10.66], [2.08, 4.26, 10.74], [-2.11, 2.13, 10.93], [0.01, 6.39, 12.55], [0.05, 4.26, 12.74], [-2.09, 4.22, 12.84], [-2.11, 2.12, 14.6], [0.0, 6.41, 14.63], [0.05, 4.25, 14.86], [2.25, 4.25, 16.6], [-2.03, 2.1, 16.68], [0.14, 2.14, 16.63], [-5.09, 8.7, 27.89], [-2.43, 8.01, 27.88], [-7.38, 6.4, 27.89], [-4.51, 5.83, 28.0], [-2.93, 6.31, 25.71], [-5.73, 7.06, 25.73], [-4.98, 4.25, 25.71], [-3.56, 9.15, 25.65], [-5.15, 8.69, 23.41], [-2.37, 7.95, 23.41], [-7.36, 6.49, 23.41], [-4.52, 5.85, 23.41], [-2.92, 6.3, 21.23], [-5.7, 7.14, 21.2], [-5.0, 4.25, 21.25], [-3.54, 9.17, 21.13], [-4.94, 8.64, 18.77], [-2.37, 7.71, 18.93], [-7.1, 6.48, 18.75], [-4.56, 5.81, 19.21], [-3.67, 3.03, 27.89], [-1.01, 2.34, 27.88], [-1.71, 4.98, 27.89], [1.16, 4.41, 28.0], [2.75, 4.89, 25.71], [-0.05, 5.64, 25.73], [0.69, 2.83, 25.71], [-2.14, 3.47, 25.65], [-3.73, 3.01, 23.41], [-0.95, 2.27, 23.41], [-1.69, 5.07, 23.41], [1.15, 4.43, 23.41], [2.65, 4.82, 21.1], [-0.08, 5.6, 21.16], [0.58, 2.74, 21.09], [-2.17, 3.45, 21.17], [-3.89, 3.18, 19.03], [-1.47, 2.21, 18.7], [-1.86, 5.09, 18.88], [0.83, 4.33, 18.82], [-10.76, 10.12, 27.89], [-8.11, 9.43, 27.88], [-8.8, 12.08, 27.89], [-10.19, 7.25, 28.0], [-8.6, 7.73, 25.71], [-11.4, 8.48, 25.73], [-6.4, 9.92, 25.71], [-9.24, 10.56, 25.65], [-10.82, 10.11, 23.41], [-8.04, 9.37, 23.41], [-8.78, 12.16, 23.41], [-10.2, 7.26, 23.41], [-8.57, 7.73, 21.16], [-11.32, 8.49, 21.1], [-6.36, 9.93, 21.12], [-9.21, 10.6, 21.08], [-10.69, 10.23, 18.7], [-7.99, 9.18, 18.82], [-8.64, 12.51, 18.73], [-10.07, 7.23, 18.93]], "relaxed_positions_A": [[-6.41, 10.77, 6.86], [-8.54, 10.56, 6.56], [-8.52, 8.48, 6.91], [-6.41, 8.52, 8.62], [-6.42, 10.62, 8.86], [-8.54, 6.33, 8.73], [-8.54, 8.53, 10.66], [-6.43, 8.51, 10.74], [-6.37, 10.64, 10.93], [-8.52, 10.64, 12.54], [-8.5, 8.5, 12.74], [-10.62, 8.51, 12.85], [-6.36, 10.65, 14.73], [-8.5, 10.64, 14.59], [-8.49, 8.53, 14.85], [-6.43, 8.47, 16.63], [-6.44, 10.62, 16.91], [-8.68, 6.44, 16.67], [-2.15, 6.51, 6.86], [-4.28, 6.31, 6.56], [-4.27, 4.22, 6.91], [-2.15, 4.26, 8.62], [-2.17, 6.36, 8.86], [-0.03, 6.33, 8.73], [-4.29, 4.28, 10.66], [-2.18, 4.26, 10.74], [-2.11, 6.39, 10.93], [-4.28, 6.37, 12.57], [-4.25, 4.26, 12.78], [-6.38, 4.27, 12.86], [-2.13, 6.42, 14.91], [-4.23, 6.37, 14.65], [-4.27, 4.24, 14.91], [-2.18, 4.17, 16.62], [-2.13, 6.37, 17.2], [-0.01, 6.26, 16.85], [-6.41, 6.51, 6.86], [-8.54, 6.31, 6.56], [-4.27, 8.48, 6.91], [-2.15, 8.52, 8.62], [-6.42, 6.36, 8.86], [-4.28, 6.33, 8.73], [-4.29, 8.53, 10.66], [-2.18, 8.51, 10.74], [-6.37, 6.39, 10.93], [-8.49, 6.38, 12.54], [-4.24, 8.5, 12.77], [-6.36, 8.48, 12.85], [-6.39, 6.38, 14.65], [-8.49, 6.38, 14.59], [-4.26, 8.5, 14.89], [-6.35, 4.36, 16.69], [-6.46, 6.39, 16.75], [-4.17, 6.45, 16.77], [2.1, 2.26, 6.86], [-0.03, 2.05, 6.56], [-8.52, 12.73, 6.91], [-10.66, 8.52, 8.62], [2.09, 2.11, 8.86], [-8.54, 10.59, 8.73], [4.22, 4.28, 10.66], [-10.69, 8.51, 10.74], [-10.62, 10.64, 10.93], [-0.03, 2.13, 12.55], [-12.76, 8.5, 12.75], [2.12, 4.27, 12.84], [-10.65, 10.61, 14.68], [-0.0, 2.12, 14.6], [-12.73, 8.52, 14.86], [-10.63, 8.5, 16.61], [-10.58, 10.61, 16.75], [-8.48, 10.73, 16.7], [-2.15, 2.26, 6.86], [-0.03, 6.31, 6.56], [-0.01, 4.22, 6.91], [2.1, 4.26, 8.62], [-2.17, 2.11, 8.86], [-0.03, 2.08, 8.73], [-0.03, 4.28, 10.66], [2.08, 4.26, 10.74], [-2.11, 2.13, 10.93], [0.02, 6.39, 12.59], [-0.01, 4.26, 12.77], [-2.13, 4.22, 12.86], [-2.12, 2.11, 14.63], [-0.01, 6.39, 14.7], [-0.0, 4.26, 14.88], [2.24, 4.27, 16.67], [-2.06, 2.12, 16.69], [0.13, 2.16, 16.68], [-5.07, 8.71, 27.97], [-2.41, 8.02, 27.96], [-7.37, 6.41, 27.97], [-4.5, 5.84, 28.08], [-2.91, 6.32, 25.79], [-5.71, 7.07, 25.81], [-4.96, 4.26, 25.79], [-3.54, 9.16, 25.73], [-5.13, 8.7, 23.49], [-2.35, 7.96, 23.49], [-7.34, 6.5, 23.49], [-4.5, 5.86, 23.49], [-2.9, 6.3, 21.3], [-5.71, 7.17, 21.29], [-5.0, 4.25, 21.33], [-3.53, 9.17, 21.21], [-4.95, 8.65, 18.83], [-2.34, 7.7, 18.98], [-7.15, 6.46, 18.81], [-4.57, 5.85, 19.28], [-3.65, 3.04, 27.97], [-1.0, 2.35, 27.96], [-1.69, 5.0, 27.97], [1.18, 4.42, 28.08], [2.77, 4.9, 25.79], [-0.04, 5.65, 25.81], [0.71, 2.84, 25.79], [-2.13, 3.48, 25.73], [-3.71, 3.02, 23.49], [-0.93, 2.28, 23.49], [-1.67, 5.08, 23.49], [1.17, 4.44, 23.49], [2.7, 4.86, 21.17], [-0.06, 5.63, 21.24], [0.64, 2.74, 21.17], [-2.13, 3.46, 21.25], [-3.86, 3.26, 19.14], [-1.52, 2.23, 18.71], [-1.82, 5.1, 18.94], [0.88, 4.36, 18.92], [-10.74, 10.13, 27.97], [-8.09, 9.44, 27.96], [-8.79, 12.09, 27.97], [-10.17, 7.26, 28.08], [-8.58, 7.74, 25.79], [-11.38, 8.49, 25.81], [-6.38, 9.93, 25.79], [-9.22, 10.57, 25.73], [-10.8, 10.12, 23.49], [-8.02, 9.38, 23.49], [-8.76, 12.17, 23.49], [-10.18, 7.27, 23.49], [-8.53, 7.74, 21.23], [-11.32, 8.48, 21.2], [-6.32, 9.94, 21.18], [-9.18, 10.61, 21.15], [-10.71, 10.22, 18.76], [-7.93, 9.22, 18.84], [-8.69, 12.51, 18.78], [-10.06, 7.28, 19.0]], "largest_force_eV_per_A": 0.07}, "run_times": ["structure search with the learned potential PET-MAD and D3 (150 atoms): 258 s on 16 vCPUs (AMD EPYC).", "r²SCAN+rVV10 relaxation of a slab in our DFT code, 3 runs (60 to 150 atoms): 94 to 995 s each on 16 vCPUs (AMD EPYC).", "r²SCAN+rVV10 single point of a slab in our DFT code, 3 runs (60 to 150 atoms): 37 to 315 s each on 16 vCPUs (AMD EPYC, Intel Xeon)."]}